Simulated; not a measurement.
{"formula": "TiV3Ga2", "space_group": "C2/m", "property": "electric field gradients and quadrupole couplings", "method": {"name": "r²SCAN", "program": "dft", "known_error": "In our tests on 74 crystals, none a known magnet or with a U, 83 quadrupole couplings lay typically 10% from the measured ones, but small ones can be far off, and in four salts with nearly degenerate d orbitals Fe's Mössbauer splittings were mostly 1.6 to 3 times too large."}, "notes": ["The gradients are for atoms at rest. Vzz is the tensor's principal value of largest size. A coupling is the size of eQVzz/h, for the isotope's tabulated quadrupole moment Q (Stone, IAEA, INDC(NDS)-0833, 2021). A site's number counts its element's sites in the structure's order.", "The gradients are those of the magnetic state, whose order, uneven filling of the orbitals or slight distortion can give a site a gradient or an asymmetry that the structure's symmetry forbids. Where it makes a site's atoms differ, the largest is given. An NQR line leaves out the hyperfine field of that order, which would split it.", "The remaining notes are on the crystal's structure and ground state.", "r²SCAN can give a metal moments that are too large, or that the real one lacks, and can choose the wrong order."], "caution": "Some of these results are doubtful; see the notes after them.", "values": {"sites": {"Ti": {"Vzz_1e21_V_per_m2": -3.04, "asymmetry": 0.87, "isotope": "49Ti", "quadrupole_coupling_size_MHz": 18.2, "highest_NQR_line_MHz": 3.58}, "V1": {"Vzz_1e21_V_per_m2": -1.35, "asymmetry": 0.36, "isotope": "51V", "quadrupole_coupling_size_MHz": 1.7, "highest_NQR_line_MHz": 0.36}, "V2": {"Vzz_1e21_V_per_m2": 1.56, "asymmetry": 0.95, "isotope": "51V", "quadrupole_coupling_size_MHz": 1.96, "highest_NQR_line_MHz": 0.378}, "V3": {"Vzz_1e21_V_per_m2": 3.77, "asymmetry": 0.54, "isotope": "51V", "quadrupole_coupling_size_MHz": 4.74, "highest_NQR_line_MHz": 0.985}, "Ga1": {"Vzz_1e21_V_per_m2": -4.76, "asymmetry": 0.69, "Vzz_axis": "along b", "isotope": "69Ga", "quadrupole_coupling_size_MHz": 19.7, "highest_NQR_line_MHz": 10.6}, "Ga2": {"Vzz_1e21_V_per_m2": -4.77, "asymmetry": 0.75, "Vzz_axis": "along b", "isotope": "69Ga", "quadrupole_coupling_size_MHz": 19.7, "highest_NQR_line_MHz": 10.7}}}, "structure": {"cell": {"a": 12.685, "b": 4.225, "c": 8.751, "beta": 132}, "sites": [["Ti", "4i", 0.0887, 0, 0.4637], ["V", "4i", 0.0755, 0, 0.9389], ["V", "4i", 0.2618, 0, 0.8744], ["V", "4i", 0.4182, 0, 0.7858], ["Ga", "4i", 0.2324, 0, 0.3353], ["Ga", "4i", 0.4039, 0, 0.2691]], "relaxed_in": "r²SCAN", "starting_structure": "a calculated one from the Alexandria database"}, "ground_state": {"method": "r²SCAN", "program": "dft", "energy_above_hull_meV_per_atom": 88, "magnetic_order": "antiferromagnetic"}, "notes_on_the_results": {"notes": ["By Löwdin's projections, Ga1's p orbital along the axis of Vzz holds 0.98 electrons, and the two across it 0.88 each on average; Ga2's p orbital along the axis of Vzz holds 1.00 electrons, and the two across it 0.85 each on average. These counts move charge from anions to cations, so they compare only between sites with like neighbours, and to about 0.03 electron. In our tests an imbalance of under 0.2 electron followed the gradient poorly.", "At Ti, V1, V2 and V3, a coarser mesh of k-points may change the gradient by up to a quarter, or by 0.04 × 10²¹ V/m² where it is small.", "Where the asymmetry is near 1, Vzz's sign and axis say little."]}, "run_times": {"this_property": ["r²SCAN single point with electric field gradients, 2 runs (24 atoms, spin-polarised): 89 s (252 k-points) and 6.1 min (550 k-points) on 16 vCPUs.", "r²SCAN single point (24 atoms, 320 k-points, spin-polarised): 2.2 min on 16 vCPUs (AMD EPYC).", "Together these used 2.6 vCPU-hours."]}}